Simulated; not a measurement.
{"property": "hyperfine couplings of a paramagnetic defect, as ESR and ENDOR would see them", "host": "α-Al₂O₃", "formula": "Al2O3", "defect": "Ga on a site of Al next to an interstitial O", "symbol": "Ga_Al–O_i", "charge": -1, "spin_S": "1/2", "method": "Every coupling is calculated by DFT, and not measured, in the plane-wave PAW program VASP 6.6.1 (a patched build), with the tensors as in Szász, Hornos, Marsman and Gali (Phys. Rev. B 88, 075202). Each is under its method's name: the screened hybrid HSE06; DD-PBE0, an unscreened hybrid with a share of 1/ε∞ = 0.322 of exact exchange (with ε∞ from r²SCAN in our DFT code); the meta-GGA r²SCAN; or the GGA PBEsol. With less exact exchange a trapped carrier tends to spread further. The cell has 190 sites, on r²SCAN's lattice from our DFT code, with the Γ point alone, a cutoff of 405 eV and the PAW files Al_GW, Ga_d_GW and O. The starting structure and the spin came from an earlier search over sites, shapes and spins, in r²SCAN and HSE06 in our DFT code. HSE06 relaxed it at that spin, aiming at forces under 0.05 eV/Å. Each method was then made self-consistent at that one structure and spin, from HSE06's orbitals. The contact term includes VASP's perturbative term for the core's polarisation at O, which VASP finds with a GGA's potential in every method. It leaves out the frozen core's polarisation at Al and Ga. The calculation is scalar-relativistic, with no spin–orbit coupling, and so has no g shift and no orbital term. It has no vibrations either. Nuclear spins, moments and abundances are from EasySpin's table, after Stone (IAEA INDC(NDS)-0658 and 0650).", "lab_check": "For nuclei other than transition-metal guests' own, the method passed its check against 73 measured couplings of 45 centres: HSE06's median error in a coupling's size was 7%, with 65 within 30%. DD-PBE0's was 7%, r²SCAN's 10% and PBEsol's 19%. HSE06's median error in 16 measured quadrupole couplings' sizes was 8%, and 58 of 71 centres had the point group of their source's model. Signs weren't checked, and many of the measured values were read from abstracts or from others' tables. Another 8 measured centres have no finished calculation.", "known_error": "In tests in HSE06 on a few centres, the largest coupling of the atom with the most spin changed by up to 7% in a cell twice as large (5 centres, in SiC, AlN, Si₃N₄ and HfO₂), by up to 3% with a higher cutoff and finer grids (9 centres), and by under 1% when relaxed further (10). In the first two of those tests, weaker couplings changed by up to 11% and 6%. All of those were at the Γ point. For five more centres in smaller cells of InGaZnO₄, In₂O₃ and ZnO, three of them at a mean-value point, the higher cutoff and finer grids changed none by over 4%. In narrower gaps the spin reaches further, and the errors are larger: for Se⁺ in Si, in PBEsol, 512 sites on a mesh changed the nearest Si's coupling by about 20%, and a weaker one by over a factor of two. Each PAW file was tested on a few small radicals or free ions, against all-electron X2C in PySCF in the same functional, with the coupling's operator by our own code. Each isotope below has VASP's error in a for the worst test with s-like spin, and for the worst with pure p or d spin, whose a comes from polarisation alone, where there was such a test. Those errors are percentages of the all-electron HSE06 value, and a positive one lies on the side away from zero. With p or d spin, much of r²SCAN's and PBEsol's difference from HSE06 in a is this error in the core's treatment, so b and the atoms' spins compare the functionals more fairly. The field gradients weren't tested in that way. Quadrupole couplings of B, Zn, Ga, Ge and In may be somewhat off. Searching 61 defects again, with three times the random moves, found a lower state at 7 of their 183 stable charges (4%).", "definitions": "Couplings are for H = S·A·I, with the state's whole spin S, and include the sign of the isotope's magnetic moment. The isotropic part a is the contact term. The axial part b is half of the dipolar principal value of largest size, so an axial tensor has a + 2b along its axis and a − b across it. At g = 2, 28.0 MHz splits a line by 1 mT. Vzz is the electric field gradient's principal value of largest size, and η is |Vxx − Vyy|/|Vzz|. In the methods other than HSE06, b and Vzz are from the principal values whose axes lie nearest to HSE06's. An atom's spin is the net spin, in electrons, of all the space that is nearer to it than to any other atom, so a vacancy's is shared among its neighbours. The parts by angular momentum are those within its PAW sphere, which misses much of a diffuse orbital and can take in some of a neighbour's. Places are in Å from the defect's middle. They and the axes are in the Cartesian frame of the primitive cell below. A small v is a vacancy.", "notes": ["In the search this charge was never the lowest, at any Fermi level in the gap, so it would be seen only out of equilibrium, as after light or irradiation.", "The quadrupole coupling of Al may be somewhat too small, through its PAW file."], "structure_in_HSE06": {"in_words": "One O lies between the sites, with 3 Al at 1.85 to 2.05 Å, 3 O at 1.86 to 2.34 Å and 1 Ga at 2.30 Å. One Ga lies on a 6-fold site of Al, with 7 O at 1.90 to 2.30 Å. Those two atoms are 2.30 Å apart. Of the host's other atoms, these have drawn apart: Al–O from 1.97 to 2.73 Å.", "atoms_as_element_x_y_z_spin": ["O 0.22 -0.12 0.19 0.44", "Ga -0.46 -0.86 -1.88 0.00", "Al 1.90 0.41 -0.40 -0.01", "Al -0.45 -0.87 1.75 -0.01", "O 0.24 0.98 1.69 0.49", "O -1.43 -2.32 -1.15 0.00", "O -1.39 0.69 -1.30 0.01", "O 1.36 -1.12 -1.35 0.04", "Al -0.48 1.81 0.19 -0.01", "O 0.24 0.39 -3.36 0.00", "O -1.98 -0.93 -3.39 0.00", "O 0.26 -2.20 -3.40 0.00", "O 0.26 -2.47 0.99 0.00", "O 0.96 1.84 -1.17 0.00", "O 2.59 -0.79 0.98 0.00"]}, "spin_on_all_atoms_by_element": {"HSE06": {"Al": -0.02, "Ga": 0.0, "O": 1.02}, "DD-PBE0": {"Al": -0.03, "Ga": 0.0, "O": 1.02}, "r²SCAN": {"Al": -0.02, "Ga": 0.0, "O": 1.01}, "PBEsol": {"Al": -0.01, "Ga": 0.01, "O": 1.0}}, "isotopes": {"¹⁷O": {"I": "5/2", "γ/2π_MHz/T": -5.774, "Q_barn": -0.0256, "natural_abundance_percent": 0.038, "tests_on_radicals": {"with s-like spin": {"all_electron_a_in_HSE06_MHz": -275, "VASP's_error_percent": {"HSE06": 3, "r²SCAN": 15, "PBEsol": 6}}, "with pure p spin": {"all_electron_a_in_HSE06_MHz": -58.8, "VASP's_error_percent": {"HSE06": 5, "r²SCAN": 69, "PBEsol": 19}}, "VASP's_error_in_b_in_HSE06_percent": 2}}, "⁶⁹Ga": {"I": "3/2", "γ/2π_MHz/T": 10.248, "Q_barn": 0.171, "natural_abundance_percent": 60.108, "tests_on_radicals": {"with s-like spin": {"all_electron_a_in_HSE06_MHz": 1783, "VASP's_error_percent": {"HSE06": -1, "r²SCAN": -3, "PBEsol": 0}}, "with pure p spin": {"all_electron_a_in_HSE06_MHz": -310, "VASP's_error_percent": {"HSE06": 22, "r²SCAN": 31, "PBEsol": 5}}, "VASP's_error_in_b_in_HSE06_percent": -2}}, "²⁷Al": {"I": "5/2", "γ/2π_MHz/T": 11.103, "Q_barn": 0.1466, "natural_abundance_percent": 100.0, "tests_on_radicals": {"with s-like spin": {"all_electron_a_in_HSE06_MHz": 640, "VASP's_error_percent": {"HSE06": -1, "r²SCAN": -5, "PBEsol": 0}}, "with pure p spin": {"all_electron_a_in_HSE06_MHz": -118, "VASP's_error_percent": {"HSE06": 4, "r²SCAN": 11, "PBEsol": -4}}, "VASP's_error_in_b_in_HSE06_percent": 0}}}, "about_the_shells": "No symmetry was imposed on the runs. The approximate point group has those of the crystal's operations that keep the nearby atoms within 0.07 Å (0.2 Å in a flexible network, if its bonds match), and the main spins and their couplings within 15%, in HSE06 or on a mesh if one was run. Spins and tensors are averaged over it, since the supercell and its k-point often have less symmetry than the defect. Where they split like nuclei by more than that, the group found is too low. A shell is the nuclei of one element that lie about as far from the defect's middle and whose principal values match within about 5% of the largest, by symmetry or by chance. Its values are their mean, and its place, neighbours and axis are those of one of them. Only the defect's own atoms, those with the most spin and the most strongly coupled are given, and none that lies nearly as close to the defect's image in the next cell. The values are for one frozen structure, whose spin can be gathered on fewer atoms than ESR finds. A real centre that hops or tunnels between like distortions shows their average, and one on another of the host's sites may differ.", "approximate_point_group": "C1", "shells": [{"nucleus": "¹⁷O", "count": 1, "role": "the defect's own and the one with the most spin in HSE06", "place_Å": "0.24 0.98 1.69", "neighbours": "3 Al at 1.85 to 1.98 Å and 1 O at 1.86 Å", "spin_on_each_atom": {"HSE06": 0.485, "DD-PBE0": 0.493, "r²SCAN": 0.475, "PBEsol": 0.453}, "spin_in_its_sphere_in_HSE06": {"s": 0.01, "p": 0.431}, "isotropic_a_MHz": {"HSE06": -59.0, "DD-PBE0": -63.8, "r²SCAN": -84.5, "PBEsol": -42.7}, "core's_part_of_a_in_HSE06_MHz": 73.6, "axial_b_MHz": {"HSE06": -86.7, "DD-PBE0": -88.3, "r²SCAN": -85.2, "PBEsol": -79.0}, "principal_values_in_HSE06_MHz": [-232, 28.0, 27.4], "axis_of_b_in_HSE06": "-0.01 0.58 0.81", "quadrupole_coupling_eQVzz/h_MHz": {"HSE06": -6.03, "DD-PBE0": -6.21, "r²SCAN": -5.8, "PBEsol": -5.28}, "η_in_HSE06": 0.53}, {"nucleus": "¹⁷O", "count": 1, "role": "the defect's own", "place_Å": "0.22 -0.12 0.19", "from_the_nearest_atom_with_the_most_spin_Å": 1.86, "neighbours": "3 Al at 1.85 to 2.05 Å and 1 O at 1.86 Å", "spin_on_each_atom": {"HSE06": 0.443, "DD-PBE0": 0.448, "r²SCAN": 0.436, "PBEsol": 0.421}, "spin_in_its_sphere_in_HSE06": {"s": 0.011, "p": 0.392}, "isotropic_a_MHz": {"HSE06": -68.8, "DD-PBE0": -73.9, "r²SCAN": -91.5, "PBEsol": -52.7}, "core's_part_of_a_in_HSE06_MHz": 66.7, "axial_b_MHz": {"HSE06": -79.0, "DD-PBE0": -80.1, "r²SCAN": -78.1, "PBEsol": -73.1}, "principal_values_in_HSE06_MHz": [-227, 10.4, 9.98], "axis_of_b_in_HSE06": "-0.03 0.61 0.79", "quadrupole_coupling_eQVzz/h_MHz": {"HSE06": -6.2, "DD-PBE0": -6.29, "r²SCAN": -6.07, "PBEsol": -5.71}, "η_in_HSE06": 0.51}, {"nucleus": "⁶⁹Ga", "count": 1, "role": "the defect's own", "place_Å": "-0.46 -0.86 -1.88", "from_the_nearest_atom_with_the_most_spin_Å": 4.08, "neighbours": "6 O at 1.90 to 2.15 Å", "spin_on_each_atom": {"HSE06": 0.004, "DD-PBE0": 0.004, "r²SCAN": 0.004, "PBEsol": 0.007}, "spin_in_its_sphere_in_HSE06": {"s": -0.002, "d": 0.004}, "isotropic_a_MHz": {"HSE06": -44.6, "DD-PBE0": -47.4, "r²SCAN": -39.8, "PBEsol": -21.6}, "axial_b_MHz": {"HSE06": 3.01, "DD-PBE0": 2.89, "r²SCAN": 3.23, "PBEsol": 3.66}, "principal_values_in_HSE06_MHz": [-47.9, -47.4, -38.6], "axis_of_b_in_HSE06": "-0.02 0.32 0.95", "quadrupole_coupling_eQVzz/h_MHz": {"HSE06": 24.4, "DD-PBE0": 24.9, "r²SCAN": 23.8, "PBEsol": 22.5}, "η_in_HSE06": 0.36}, {"nucleus": "¹⁷O", "count": 1, "place_Å": "1.36 -1.12 -1.35", "from_the_nearest_atom_with_the_most_spin_Å": 3.86, "neighbours": "3 Al at 1.81 to 1.96 Å and 1 Ga at 1.91 Å", "spin_on_each_atom": {"HSE06": 0.043, "DD-PBE0": 0.041, "r²SCAN": 0.049, "PBEsol": 0.055}, "spin_in_its_sphere_in_HSE06": {"s": 0.003, "p": 0.037}, "isotropic_a_MHz": {"HSE06": -28.2, "DD-PBE0": -28.0, "r²SCAN": -31.6, "PBEsol": -29.8}, "core's_part_of_a_in_HSE06_MHz": 6.12, "axial_b_MHz": {"HSE06": -8.03, "DD-PBE0": -7.63, "r²SCAN": -9.01, "PBEsol": -9.67}, "principal_values_in_HSE06_MHz": [-44.3, -20.2, -20.2], "axis_of_b_in_HSE06": "0.79 -0.33 -0.52", "quadrupole_coupling_eQVzz/h_MHz": {"HSE06": -2.53, "DD-PBE0": -2.55, "r²SCAN": -2.48, "PBEsol": -2.44}, "η_in_HSE06": 0.86}, {"nucleus": "¹⁷O", "count": 1, "place_Å": "1.25 2.03 3.31", "from_the_nearest_atom_with_the_most_spin_Å": 2.18, "neighbours": "4 Al at 1.83 to 1.99 Å", "spin_on_each_atom": {"HSE06": 0.038, "DD-PBE0": 0.036, "r²SCAN": 0.043, "PBEsol": 0.048}, "spin_in_its_sphere_in_HSE06": {"s": 0.003, "p": 0.032}, "isotropic_a_MHz": {"HSE06": -27.1, "DD-PBE0": -27.1, "r²SCAN": -30.0, "PBEsol": -27.4}, "core's_part_of_a_in_HSE06_MHz": 5.22, "axial_b_MHz": {"HSE06": -7.02, "DD-PBE0": -6.72, "r²SCAN": -7.84, "PBEsol": -8.32}, "principal_values_in_HSE06_MHz": [-41.1, -20.1, -20.0], "axis_of_b_in_HSE06": "0.64 0.39 0.66", "quadrupole_coupling_eQVzz/h_MHz": {"HSE06": 2.1, "DD-PBE0": 2.14, "r²SCAN": 1.99, "PBEsol": 1.86}, "η_in_HSE06": 0.72}, {"nucleus": "²⁷Al", "count": 2, "place_Å": "-0.45 -0.87 1.75", "from_the_nearest_atom_with_the_most_spin_Å": 1.98, "neighbours": "7 O at 1.86 to 2.15 Å", "spin_on_each_atom": {"HSE06": -0.008, "DD-PBE0": -0.009, "r²SCAN": -0.007, "PBEsol": -0.004}, "spin_in_its_sphere_in_HSE06": {"s": -0.004, "p": -0.004}, "isotropic_a_MHz": {"HSE06": -31.4, "DD-PBE0": -34.3, "r²SCAN": -26.5, "PBEsol": -22.0}, "axial_b_MHz": {"HSE06": 0.81, "DD-PBE0": 0.84, "r²SCAN": 0.71, "PBEsol": 0.78}, "principal_values_in_HSE06_MHz": [-32.8, -31.6, -29.8], "axis_of_b_in_HSE06": "0.95 -0.21 0.24", "quadrupole_coupling_eQVzz/h_MHz": {"HSE06": 2.23, "DD-PBE0": 2.26, "r²SCAN": 2.14, "PBEsol": 2.1}, "η_in_HSE06": 0.54}, {"nucleus": "²⁷Al", "count": 1, "place_Å": "1.89 0.53 2.39", "from_the_nearest_atom_with_the_most_spin_Å": 1.85, "neighbours": "6 O at 1.83 to 2.05 Å", "spin_on_each_atom": {"HSE06": -0.004, "DD-PBE0": -0.005, "r²SCAN": -0.004, "PBEsol": -0.003}, "spin_in_its_sphere_in_HSE06": {"s": -0.002, "p": -0.003, "d": -0.001}, "isotropic_a_MHz": {"HSE06": -13.2, "DD-PBE0": -13.7, "r²SCAN": -13.5, "PBEsol": -12.5}, "axial_b_MHz": {"HSE06": 0.78, "DD-PBE0": 0.77, "r²SCAN": 0.7, "PBEsol": 0.78}, "principal_values_in_HSE06_MHz": [-14.2, -13.6, -11.6], "axis_of_b_in_HSE06": "0.91 -0.20 0.36", "quadrupole_coupling_eQVzz/h_MHz": {"HSE06": -7.57, "DD-PBE0": -7.6, "r²SCAN": -7.34, "PBEsol": -7.45}, "η_in_HSE06": 0.76}, {"nucleus": "²⁷Al", "count": 1, "place_Å": "1.90 0.41 -0.40", "from_the_nearest_atom_with_the_most_spin_Å": 2.73, "neighbours": "6 O at 1.84 to 2.04 Å", "spin_on_each_atom": {"HSE06": -0.005, "DD-PBE0": -0.006, "r²SCAN": -0.005, "PBEsol": -0.004}, "spin_in_its_sphere_in_HSE06": {"s": -0.001, "p": -0.002, "d": -0.001}, "isotropic_a_MHz": {"HSE06": -11.6, "DD-PBE0": -12.0, "r²SCAN": -11.9, "PBEsol": -11.6}, "axial_b_MHz": {"HSE06": 0.72, "DD-PBE0": 0.7, "r²SCAN": 0.65, "PBEsol": 0.7}, "principal_values_in_HSE06_MHz": [-12.6, -12.0, -10.1], "axis_of_b_in_HSE06": "0.89 0.16 -0.43", "quadrupole_coupling_eQVzz/h_MHz": {"HSE06": -7.44, "DD-PBE0": -7.47, "r²SCAN": -7.21, "PBEsol": -7.3}, "η_in_HSE06": 0.75}], "agreement_between_methods": {"about": "Each is against HSE06. The overlap is 1 − Σ|s − s′|/Σ(|s| + |s′|) over all atoms, and is 1 where their spins are the same. The counts and the mean are over the shells above that have a principal value of 5 MHz or more in HSE06, and the mean is of the changes' sizes, in the principal value whose axis lies nearest to that of HSE06's largest.", "DD-PBE0": {"overlap_of_the_atoms'_spins": 0.99, "shells_with_the_same_sign_of_a": "8 of 8", "same_strongest_shell": true, "mean_change_in_the_largest_principal_value_percent": 4}, "r²SCAN": {"overlap_of_the_atoms'_spins": 0.98, "shells_with_the_same_sign_of_a": "8 of 8", "same_strongest_shell": true, "mean_change_in_the_largest_principal_value_percent": 9}, "PBEsol": {"overlap_of_the_atoms'_spins": 0.95, "shells_with_the_same_sign_of_a": "8 of 8", "same_strongest_shell": true, "mean_change_in_the_largest_principal_value_percent": 15}}, "host_crystal": {"space_group": "R-3c", "primitive_cell_Å": ["-4.7596 0.0000 0.0000", "2.3798 -4.1219 0.0000", "-2.3798 1.3740 4.3321"], "supercell_matrix": [[-2, -3, -1], [0, 2, -1], [3, 0, -1]], "nearest_image_Å": 12.7}, "run_times": ["a rough start in PBEsol or PBEsol+U, an HSE06 relaxation, and the couplings in HSE06 and then in the three other methods, in VASP (191 atoms): 6,139 s on 16 vCPUs (AMD EPYC)."]}